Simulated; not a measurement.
{"formula": "Cu2As2Se5", "space_group": "C2/m", "property": "relaxed structure and formation energy", "method": {"name": "r²SCAN+rVV10", "program": "dft", "known_error": "On layered crystals in our tests, it missed measured formation enthalpies by 0.08 eV per atom and volumes by 1.9% on average. Its competing phases and elements may have used any of our builds. Put on one zero, their energies agreed within 0.13 meV per atom in nine of ten, but about one magnetic run in fifty ended in another state."}, "notes": ["A learned potential took the relaxation's first steps, and DFT finished it. No distortion of lower symmetry was looked for, except any that an order of spins or orbitals brings, so the crystal may be unstable against one.", "The hull is built from a list of measured and predicted phases of these elements, in the same method. Most of those were relaxed by a learned potential and then loosely by DFT, which in a few left the potential's cell as it was.", "In our tests the cohesive energies of 22 transition metals missed by 0.4 eV per atom on average, and a compound carries its elements' errors in proportion.", "The states at the Fermi level are averaged over about 0.1 eV.", "A label such as Se1 counts that element's sites, in the structure's order.", "The formation energy is relative to fcc Cu, grey As and trigonal Se.", "Our list of phases has no other structure of this formula, so none was compared."], "structure": {"cell": {"a": 18.546, "b": 3.514, "c": 6.452, "beta": 99.22}, "sites": [["Cu", "4i", 0.4055, 0, 0.0147], ["As", "4i", 0.0973, 0, 0.5198], ["Se", "2a", 0, 0, 0], ["Se", "4i", 0.1667, 0, 0.8663], ["Se", "4i", 0.3355, 0, 0.6316]], "relaxed_in": "r²SCAN+rVV10", "before_relaxation": {"source": "a calculated one from the Alexandria database", "space_group": "C2/m", "cell": {"a": 19.631, "b": 3.572, "c": 6.546, "beta": 99.13}, "sites": [["Cu", "4i", 0.4101, 0, 0.0198], ["As", "4i", 0.0935, 0, 0.5117], ["Se", "2a", 0, 0, 0], ["Se", "4i", 0.1575, 0, 0.8609], ["Se", "4i", 0.3416, 0, 0.6354]]}}, "values": {"formation_energy_eV_per_atom": -0.088, "energy_above_hull_meV_per_atom": 72, "cohesive_energy_eV_per_atom": 3.19, "band_gap_eV": 0.0, "states_at_fermi_level_per_eV_per_atom": 0.34, "unenhanced_sommerfeld_coefficient_mJ_per_K2_per_mol_of_atoms": 0.81, "density_g_per_cm3": 5.38, "volume_Å3_per_atom": 23.06, "magnetic_order": "none", "dimensions_of_bonding": 2, "is_polar": false, "nearest_neighbours_Å": {"As–Se": 2.39, "Cu–Se": 2.41}, "neighbours": {"Cu": "5 Se (2 at 2.41, 2 at 2.49 and 1 at 2.60 Å) [CuSe₅ square pyramid]", "As": "3 Se (1 at 2.39 and 2 at 2.45 Å) [AsSe₃ trigonal pyramid]", "Se1": "4 Cu at 2.49 Å", "Se2": "1 As at 2.39 Å and 2 Cu at 2.41 Å", "Se3": "2 As at 2.45 Å and 1 Cu at 2.60 Å"}, "shortest_distances_of_other_pairs_Å": {"Cu–Cu": 3.51}, "lowest_mixture_of_other_formulas": [{"formula": "As2Se3", "space_group": "P2_1/c", "share_of_atoms": 0.556, "formation_energy_eV_per_atom": -0.137, "structure_is_from": "the Materials Project"}, {"formula": "CuSe", "space_group": "P-3m1", "share_of_atoms": 0.444, "formation_energy_eV_per_atom": -0.189, "structure_is_from": "our own calculations"}], "energy_above_that_mixture_meV_per_atom": 72}, "notes_on_the_results": {"notes": ["Through its 5 Se, Cu shares edges with 3 Cu, and corners with 2 Cu (Cu–Se–Cu 180°) and 4 As. Through its 3 Se, As shares corners with 4 Cu and 2 As (As–Se–As 92°).", "The strongest bonds, judged by their lengths, form layers, and the shortest contact between those is Se–Se at 3.69 Å.", "No lower state came from starting with parallel or opposed spins."]}, "run_times": {"relaxation_and_ground_state": ["The learned potential PET-MAD, first guess at the structure, which DFT may not use (9 atoms): 14 s on 4 vCPUs (AMD EPYC).", "r²SCAN+rVV10 single point, 2 runs (9 atoms): 11 s (160 k-points, light settings) and 22 s (60 k-points, spin-polarised) on 4 vCPUs (AMD EPYC).", "r²SCAN+rVV10 single point, 8 runs (spin-polarised, light settings): from 9 s (9 atoms, 160 k-points) to 26 s (18 atoms, 80 k-points) on 16 vCPUs (AMD EPYC), summing to 2.0 min.", "r²SCAN+rVV10 relaxation, 2 runs (9 atoms): 21 s (192 k-points, 10 steps) and 23 s (480 k-points, 5 steps) on 16 vCPUs (AMD EPYC).", "r²SCAN+rVV10 single point with band energies (9 atoms, 225 k-points, bands at 325 k-points): 18 s on 16 vCPUs (AMD EPYC).", "Together these used 51 vCPU-minutes."]}}